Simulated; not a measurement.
{"formula": "Cd2TeS", "space_group": "I-42d", "property": "dielectric response", "method": {"name": "r²SCAN perturbation theory for the field, and r²SCAN+rVV10 finite displacements for the vibrations, at 0 K", "program": "dft", "known_error": "In our tests against measurements, in r²SCAN, electronic permittivities of main-group and closed-shell compounds were typically 4% too high (65 crystals), and static ones under 20 were 4% off (85, mostly measured at room temperature)."}, "notes": ["In our tests on crystals that have gaps under 1.5 eV and no Pb or Bi, the electronic permittivity was up to 40% off.", "The indices and the reflectance, at normal incidence, hold well below the gap and above the vibrations, and the polarisability is by Clausius and Mossotti's relation. A single permittivity is a mean over directions, and the single index and the reflectance follow from the mean electronic permittivity. The principal indices are listed lowest first, and the birefringence is their spread.", "Tensors have x along a and y in the plane of a and b, and a Born tensor is that of the atom at its site's listed position, with a row for each direction of the field.", "The listed frequencies are harmonic, at Γ and transverse, with each degenerate set given once. Stability away from Γ wasn't calculated.", "The static permittivity is for a cell that keeps its shape, so it leaves out any part from a piezoelectric strain.", "The values leave out spin–orbit coupling.", "The remaining notes are on the crystal's structure and ground state.", "Without spin–orbit coupling, a narrow gap in r²SCAN+rVV10 of a compound of Sb, Te, Hg or Tl can be too wide as well as too narrow.", "With spin–orbit coupling a gap in r²SCAN+rVV10 is usually too narrow, so it needn't be nearer the real one than the gap without."], "caution": "Some of these results are doubtful; see the notes after them.", "values": {"static_permittivity": 10.1, "electronic_permittivity": 6.61, "ionic_permittivity": 3.51, "refractive_index": 2.57, "principal_refractive_indices": [2.564, 2.564, 2.583], "birefringence": 0.019, "reflectance_below_the_gap": 0.193, "electronic_polarisability_Å3_per_formula_unit": 18.3, "static_permittivity_tensor": [[10.1, 0, 0], [0, 10.1, 0], [0, 0, 10.1]], "electronic_permittivity_tensor": [[6.58, 0, 0], [0, 6.58, 0], [0, 0, 6.67]], "born_charges_e": [{"site": "Cd", "mean": 2.24, "tensor": [[2.27, 0, 0], [0, 2.23, 0], [0, 0.07, 2.21]]}, {"site": "Te", "mean": -1.91, "tensor": [[-1.97, 0.07, 0], [-0.07, -1.97, 0], [0, 0, -1.81]]}, {"site": "S", "mean": -2.56, "tensor": [[-2.53, -0.14, 0], [0.14, -2.53, 0], [0, 0, -2.62]]}], "infrared_active_frequencies_cm-1": [39, 55, 61, 142, 142, 151, 246, 259, 270], "permittivity_that_each_adds": [0.0, 0.04, 0.02, 0.65, 1.11, 0.2, 0.88, 0.48, 0.12], "other_optical_frequencies_cm-1": [58, 123, 125, 144, 148, 274], "highest_polar_longitudinal_frequency_cm-1": 288}, "structure": {"cell": {"a": 6.185, "c": 12.311}, "sites": [["Cd", "8d", 0.2867, 0.25, 0.125], ["Te", "4a", 0, 0, 0], ["S", "4b", 0, 0, 0.5]], "relaxed_in": "r²SCAN+rVV10", "starting_structure": "a calculated one from the Alexandria database"}, "ground_state": {"method": "r²SCAN+rVV10", "program": "dft", "energy_above_hull_meV_per_atom": 19, "magnetic_order": "none"}, "notes_on_the_results": {"notes": ["The least direct gap is only 1.18 eV in r²SCAN, whose gaps are usually too narrow, so the electronic permittivity and the figures that follow from it may be too large. In our tests r²SCAN's ε∞ was 7% above measurement in GaAs, but 29% in Cu₂O, whose band edge has d states.", "Of the 3.51 that the ions add to the mean permittivity, 1.11 comes from the vibration at 142 cm⁻¹ (kinetic energy 63% Te and 37% Cd), 0.88 from that at 246 cm⁻¹ (91% S) and 0.65 from that at 142 cm⁻¹ (51% Te and 49% Cd). The polar vibrations' mean frequency, weighted by what each adds and taken over inverse squares, is 170 cm⁻¹. That leaves out those under 142 cm⁻¹, which together add only 0.06.", "The lowest optical vibration's kinetic energy is 68% Cd and 30% Te, and the highest one's 96% S.", "The remaining notes are on the crystal's structure and ground state.", "Learned potentials relaxed some other structures of this formula and put them higher, and DFT didn't calculate them, so one may still be lower."]}, "run_times": {"this_property": ["r²SCAN+rVV10 finite-difference Γ-point phonons with their ground state (8 atoms, 5×5×5 k-mesh): 59 s on 16 vCPUs (AMD EPYC).", "r²SCAN DFPT permittivity and Born charges with their ground state (8 atoms, 5×5×5 k-mesh, 7×7×7 k-mesh for the density and further k-points of its own for the field's response): 42 s on 16 vCPUs (AMD EPYC).", "Together these used 27 vCPU-minutes."]}}